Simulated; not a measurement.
{"material": "amorphous SiO₂/largely crystalline HfO₂ with an oxide layer of Sc", "family": "dipole layers between amorphous silica and largely crystalline hafnia", "design": {"dopant": "Sc", "codopant": null, "share": 50}, "added_cations_1e14_per_cm2": {"Sc": 7.26}, "method": "Learned potentials made this structure. NEP89 quenched the two films, and PET-MAD relaxed them, and then, with every mass set to 25 u, melted the middle of the stack at 5000 K, held it at 3200 K for 4.5 ps, cooled it to 1400 K in 9 ps and then to 100 K, and relaxed it. r²SCAN at 500 eV (PAW, Γ point, dipole correction) then relaxed it for up to 12 steps, towards 0.12 eV/Å. Atoms tagged 0 stayed where the potentials put them, and those tagged 2 moved as one body. The undoped stacks' and crystalline oxides' values were calculated beforehand in the DFT code, with the same PAW files. A threshold shift is the vacuum step of a blank, which is the same stack with a layer of HfO₂, less this stack's.", "check_against_measurements": "This method missed its check: for six elements, differences between mean shifts were 0.32 V off, where 0.25 was allowed and predicting no change gives 0.44. That supports a large change's direction, and not its size. The other quantities are unchecked. Measured with Sc alone, in other stacks: −0.05 V for a whole film of its oxide, with fixed charge taken out (Adachi et al., ECS Transactions 11(4), 157, 2007).", "limits": "There is no silicon channel, gate metal or fixed charge, and the layer was put at the interface by hand. The potentials have no explicit long-range electrostatics. PET-MAD's energies favour large dipoles more than r²SCAN's do, so it probably exaggerates differences between layers. The slab's free faces can set its gap. The melt's height is fixed by an assumed volume for each oxide, which the added thickness mostly repeats.", "note": "This is one small glass. Its step scatters from glass to glass by 0.6 to 1.2 V, depending on the layer, so only the mean of many is a prediction. A state's shares are as the DFT code divides it among the atoms, and another division would give other shares.", "zero_of_the_shifts": "The blank only adds HfO₂ to HfO₂, which should shift nothing, yet its vacuum step lies 0.26 ± 0.05 V from that of the stack with no layer, for an unknown cause. So the zero of these shifts is unsure by about that much, and those from the blank were mostly more negative than the measured ones. This layer's mean shift is negative from the blank and positive from the stack with no layer, so the calculation doesn't show which way it moves a threshold.", "threshold_shift_of_all_cells_V": {"mean": -0.062, "standard_error": 0.065, "cells": 127, "mean_from_the_stack_with_no_layer": 0.209}, "r2SCAN": {"vacuum_step_hafnia_less_silica_eV": -2.351, "slab_gap_eV": 4.016, "highest_filled_state_shares": {"O": 0.94, "Si": 0.02, "Hf": 0.0, "Sc": 0.04}, "lowest_empty_state_shares": {"O": 0.41, "Si": 0.0, "Hf": 0.58, "Sc": 0.01}, "threshold_shift_V": 0.985, "largest_force_left_eV_per_angstrom": 0.054, "dopants": {"Sc": {"effective_coordination_number": 4.75, "oxygen_bond_angstrom": 2.059, "share_of_its_oxygens_on_Si": 0.36, "share_of_its_oxygens_on_Hf": 0.64}}, "Si_O_Si_bridges": 42, "oxygens_on_one_Si": 12, "O_O_bonds": 0}, "structure_from_the_learned_potentials": {"cell_angstrom": [10.5, 10.5, 29.0], "elements": "O O O O O Si Si O Si Si Si Si O O O O O O Si O O O Si O Si Si O Si Si O O O O O O Si O O O O Si O O O O Si Si Si O O O Si Si Si O O O O O O O Si O O O Si O O Si Si O O Hf O O O Hf Hf O O O O Hf O O Hf O O Hf O Hf O O O Hf O O O O O Hf Hf O O O O O O O Hf O O O O O O O Hf Hf Hf Hf O O O O O Hf O O Hf Hf O O Hf Hf O O Hf Hf O Hf Hf O O Sc Sc Sc Sc O O O O O O O Sc Sc Sc O O O O Sc O", "tags": "00011101110100101100001110110011101000110001010010101100001001111000111112211211212111211122221112222112222221121112112221112222221211211211122111111111111111111111", "positions_angstrom": [[0.65, 7.372, 8.777], [7.923, 1.244, 9.006], [8.606, 9.774, 5.993], [1.451, 6.369, 17.926], [3.036, 9.505, 10.03], [7.75, 6.761, 10.219], [7.054, 9.508, 6.436], [6.652, 7.268, 11.262], [8.08, 2.819, 9.366], [5.562, 3.459, 11.347], [3.577, 5.791, 7.368], [0.8, 2.769, 17.761], [9.646, 9.429, 8.3], [1.666, 3.479, 5.441], [9.023, 7.742, 10.277], [0.365, 2.667, 7.539], [1.471, 6.305, 13.951], [4.113, 7.152, 10.567], [6.63, 6.561, 7.171], [2.725, 1.775, 7.062], [2.504, 6.864, 6.769], [7.392, 6.573, 8.616], [8.976, 3.267, 16.336], [1.941, 0.774, 11.771], [10.422, 3.179, 13.9], [6.426, 0.661, 8.743], [5.55, 0.366, 10.013], [9.319, 4.311, 11.414], [10.016, 9.482, 6.732], [9.395, 3.806, 5.668], [9.41, 3.19, 10.243], [8.164, 5.312, 10.911], [4.68, 9.61, 12.04], [0.58, 0.2, 6.549], [4.807, 2.033, 11.82], [1.262, 1.297, 7.552], [8.175, 3.65, 7.981], [7.003, 2.709, 5.742], [6.766, 3.073, 10.31], [4.655, 4.494, 10.464], [0.353, 3.848, 6.392], [1.536, 0.612, 8.981], [5.041, 6.431, 7.46], [10.375, 8.512, 16.369], [3.737, 4.37, 6.622], [3.623, 8.592, 11.209], [5.783, 1.675, 6.051], [3.136, 2.977, 6.057], [8.471, 10.434, 14.631], [4.432, 2.27, 5.324], [10.075, 2.138, 16.876], [7.929, 3.869, 6.395], [3.525, 5.645, 10.306], [1.725, 10.405, 10.418], [6.676, 9.743, 8.008], [6.801, 7.912, 6.266], [5.627, 1.62, 7.686], [6.175, 0.134, 5.609], [4.305, 6.838, 13.759], [0.434, 5.36, 7.009], [0.163, 8.031, 6.316], [10.2, 8.491, 9.5], [0.437, 9.418, 10.586], [6.046, 4.247, 12.666], [2.427, 8.281, 12.226], [0.928, 6.899, 7.222], [2.892, 5.455, 8.799], [7.207, 5.324, 6.284], [5.475, 0.501, 11.602], [1.389, 5.319, 12.65], [0.029, 5.328, 11.774], [2.538, 5.357, 11.555], [1.423, 0.21, 19.502], [1.527, 0.06, 21.663], [10.271, 8.166, 23.673], [5.1, 6.792, 17.966], [9.297, 10.209, 16.426], [3.274, 1.477, 22.147], [1.647, 8.704, 19.125], [8.798, 8.566, 19.4], [6.776, 0.107, 23.618], [6.741, 6.96, 14.589], [10.272, 6.726, 22.15], [10.274, 10.116, 18.278], [8.028, 0.907, 17.792], [3.684, 3.237, 16.997], [5.023, 7.84, 21.86], [3.876, 9.678, 18.031], [3.206, 7.753, 18.146], [1.638, 3.793, 16.807], [5.024, 9.313, 23.248], [8.534, 5.312, 21.664], [3.273, 0.108, 23.619], [8.52, 7.838, 21.862], [5.014, 0.258, 19.455], [8.48, 3.928, 17.736], [0.346, 3.709, 19.024], [6.77, 8.166, 23.676], [5.023, 2.592, 21.856], [6.775, 5.356, 23.619], [5.024, 4.063, 23.247], [1.647, 5.176, 19.579], [8.705, 6.531, 17.961], [10.276, 5.357, 23.623], [3.274, 5.358, 23.621], [3.274, 8.168, 23.674], [8.534, 0.06, 21.664], [1.526, 5.31, 21.664], [10.276, 0.106, 23.621], [8.535, 5.24, 19.45], [10.335, 6.287, 20.005], [8.524, 2.589, 21.861], [3.338, 4.118, 19.007], [7.752, 8.966, 16.733], [3.33, 6.541, 19.927], [1.523, 7.838, 21.863], [5.887, 0.435, 14.975], [4.279, 0.071, 16.042], [3.272, 6.728, 22.148], [6.771, 6.727, 22.15], [1.524, 9.313, 23.249], [3.701, 4.909, 15.88], [6.866, 6.453, 19.947], [1.86, 1.602, 18.043], [5.028, 0.064, 21.663], [10.275, 2.916, 23.671], [8.524, 9.312, 23.249], [6.772, 2.917, 23.672], [1.526, 2.589, 21.859], [1.526, 4.062, 23.248], [10.342, 7.894, 18.264], [3.276, 2.916, 23.673], [5.102, 8.678, 15.829], [6.829, 2.59, 18.134], [6.773, 1.479, 22.148], [6.436, 9.399, 19.39], [6.84, 3.982, 19.66], [8.527, 4.062, 23.248], [5.146, 5.204, 19.356], [6.728, 1.399, 19.938], [8.505, 0.014, 19.538], [10.275, 1.476, 22.147], [5.025, 5.313, 21.662], [3.244, 1.003, 20.101], [7.31, 1.431, 14.057], [2.218, 1.2, 13.682], [6.014, 6.266, 12.823], [4.965, 6.647, 15.649], [5.041, 1.504, 17.727], [7.62, 2.628, 15.784], [10.219, 1.159, 20.112], [1.346, 3.834, 13.409], [3.471, 1.923, 15.476], [2.825, 10.045, 14.683], [5.488, 4.066, 17.582], [6.877, 8.978, 14.945], [1.855, 5.639, 15.897], [2.753, 8.046, 14.074], [9.204, 3.374, 12.803], [0.339, 1.672, 14.229], [9.852, 4.055, 15.206], [6.872, 0.574, 12.366], [7.099, 7.851, 18.37], [2.904, 7.385, 16.17]]}, "structure_after_r2SCAN": {"cell_angstrom": [10.5, 10.5, 29.0], "elements": "O O O O O Si Si O Si Si Si Si O O O O O O Si O O O Si O Si Si O Si Si O O O O O O Si O O O O Si O O O O Si Si Si O O O Si Si Si O O O O O O O Si O O O Si O O Si Si O O Hf O O O Hf Hf O O O O Hf O O Hf O O Hf O Hf O O O Hf O O O O O Hf Hf O O O O O O O Hf O O O O O O O Hf Hf Hf Hf O O O O O Hf O O Hf Hf O O Hf Hf O O Hf Hf O Hf Hf O O Sc Sc Sc Sc O O O O O O O Sc Sc Sc O O O O Sc O", "tags": "00011101110100101100001110110011101000110001010010101100001001111000111112211211212111211122221112222112222221121112112221112222221211211211122111111111111111111111", "positions_angstrom": [[0.65, 7.372, 8.777], [7.923, 1.244, 9.006], [8.606, 9.774, 5.993], [1.386, 5.786, 17.647], [3.003, 9.411, 9.978], [7.677, 6.839, 10.212], [7.054, 9.508, 6.436], [6.57, 7.413, 11.202], [8.0, 2.826, 9.345], [5.506, 3.311, 11.342], [3.577, 5.791, 7.368], [0.891, 2.161, 17.423], [9.646, 9.429, 8.3], [1.666, 3.479, 5.441], [9.022, 7.704, 10.281], [0.365, 2.667, 7.539], [1.375, 6.257, 13.859], [4.071, 7.092, 10.576], [6.63, 6.561, 7.171], [2.725, 1.775, 7.062], [2.504, 6.864, 6.769], [7.392, 6.573, 8.616], [9.009, 2.824, 16.23], [1.984, 0.698, 11.711], [10.335, 3.079, 13.796], [6.426, 0.661, 8.743], [5.471, 0.291, 9.935], [9.114, 4.364, 11.457], [10.016, 9.482, 6.732], [9.395, 3.806, 5.668], [9.256, 3.278, 10.272], [7.912, 5.37, 11.028], [4.638, 9.554, 12.012], [0.58, 0.2, 6.549], [4.677, 1.932, 11.708], [1.262, 1.297, 7.552], [8.175, 3.65, 7.981], [7.003, 2.709, 5.742], [6.603, 3.044, 10.162], [4.644, 4.571, 10.698], [0.353, 3.848, 6.392], [1.536, 0.612, 8.981], [5.041, 6.431, 7.46], [10.184, 7.872, 16.122], [3.737, 4.37, 6.622], [3.585, 8.535, 11.185], [5.783, 1.675, 6.051], [3.136, 2.977, 6.057], [8.427, 9.95, 14.371], [4.432, 2.27, 5.324], [10.078, 1.625, 16.612], [7.929, 3.869, 6.395], [3.448, 5.614, 10.323], [1.721, 10.344, 10.372], [6.676, 9.743, 8.008], [6.801, 7.912, 6.266], [5.627, 1.62, 7.686], [6.175, 0.134, 5.609], [4.206, 6.328, 13.472], [0.434, 5.36, 7.009], [0.163, 8.031, 6.316], [10.182, 8.473, 9.49], [0.422, 9.391, 10.578], [6.131, 3.935, 12.674], [2.42, 8.233, 12.224], [0.928, 6.899, 7.222], [2.892, 5.455, 8.799], [7.207, 5.324, 6.284], [5.388, 0.436, 11.513], [1.228, 5.311, 12.557], [-0.175, 5.379, 11.772], [2.308, 5.288, 11.402], [1.366, -0.354, 19.197], [1.478, -0.536, 21.389], [10.222, 7.569, 23.399], [5.09, 6.303, 17.663], [9.13, 9.577, 16.178], [3.226, 0.881, 21.872], [1.618, 8.162, 18.829], [8.74, 8.004, 19.109], [6.727, -0.489, 23.344], [6.661, 6.572, 14.253], [10.224, 6.129, 21.875], [10.209, 9.544, 17.987], [7.971, 0.352, 17.522], [3.745, 2.818, 16.655], [4.974, 7.244, 21.585], [3.946, 9.099, 17.745], [3.188, 7.211, 17.898], [1.69, 3.216, 16.478], [4.975, 8.717, 22.974], [8.486, 4.715, 21.389], [3.225, -0.489, 23.345], [8.472, 7.241, 21.587], [4.985, -0.272, 19.18], [8.548, 3.331, 17.7], [0.529, 3.029, 18.753], [6.721, 7.57, 23.402], [4.974, 1.995, 21.582], [6.726, 4.76, 23.344], [4.975, 3.466, 22.972], [1.618, 4.602, 19.288], [8.601, 5.978, 17.696], [10.228, 4.76, 23.349], [3.225, 4.762, 23.347], [3.226, 7.571, 23.4], [8.486, -0.536, 21.389], [1.477, 4.714, 21.39], [10.227, -0.491, 23.347], [8.433, 4.741, 19.226], [10.284, 5.689, 19.727], [8.475, 1.992, 21.587], [3.353, 3.601, 18.674], [7.506, 8.436, 16.39], [3.296, 5.975, 19.658], [1.474, 7.242, 21.588], [5.883, 0.047, 14.802], [4.23, -0.352, 15.819], [3.223, 6.132, 21.874], [6.722, 6.131, 21.875], [1.475, 8.716, 22.974], [3.679, 4.462, 15.561], [6.786, 5.938, 19.695], [1.869, 0.915, 17.657], [4.98, -0.532, 21.389], [10.227, 2.32, 23.396], [8.475, 8.715, 22.974], [6.723, 2.321, 23.398], [1.478, 1.992, 21.585], [1.477, 3.466, 22.974], [10.293, 7.311, 17.992], [3.227, 2.32, 23.398], [4.824, 8.275, 15.204], [6.805, 2.068, 17.896], [6.724, 0.882, 21.873], [6.421, 8.879, 19.137], [6.741, 3.448, 19.439], [8.478, 3.466, 22.974], [5.11, 4.681, 19.061], [6.699, 0.861, 19.681], [8.457, -0.548, 19.267], [10.226, 0.879, 21.872], [4.976, 4.717, 21.388], [3.195, 0.428, 19.821], [7.341, 1.068, 13.96], [2.1, 0.866, 13.643], [5.935, 5.964, 12.46], [4.947, 6.139, 15.288], [5.006, 1.017, 17.483], [7.627, 2.265, 15.657], [10.177, 0.582, 19.837], [1.217, 3.856, 13.387], [3.541, 1.52, 15.142], [2.574, 9.719, 14.708], [5.543, 3.6, 17.28], [6.733, 8.576, 14.528], [1.791, 5.151, 15.592], [2.844, 7.775, 14.029], [9.079, 3.393, 12.804], [0.223, 1.552, 13.981], [9.835, 3.801, 15.226], [6.824, 0.562, 12.192], [7.025, 7.319, 18.077], [2.88, 6.861, 15.98]]}, "run_times": ["melt and quench of 2 cells with the learned potential PET-MAD, 64 runs (164 atoms): 3,988 to 5,623 s each on 4 vCPUs (AMD EPYC).", "r²SCAN relaxation, 127 runs (164 atoms): 100 to 1,087 s each on 16 vCPUs (AMD EPYC, Intel Xeon).", "HSE06 single point, 4 runs (164 atoms): 388 to 533 s each on 16 vCPUs (AMD EPYC)."]}